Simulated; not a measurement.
{"film": "RhSi", "face": "MnP-type RhSi(011)", "precursor": "Rh(acac)(CO)2", "co_reactants": ["SiH3N(CH3)2"], "abbreviations": {"Hacac": "acetylacetone (enol), C5H8O2", "acac": "acetylacetonate, C5H7O2"}, "about": "A calculated cycle of thermal atomic layer deposition (ALD), in growth on one face of the film itself, so it says nothing of nucleation on another material. Its values are calculated, and use a measurement only where they say so. The precursor and the process may never have been tried, and volatility wasn't calculated. * marks an adsorbed species, (g) a gas and (s) a solid. Formulas show which atoms are joined, and no multiple bonds.", "caveat": "In rev-vdW-DF2's tests of this slab with Cl, CO and an adatom, a finer k-mesh than the energies' moved an energy of adsorption by up to 0.02 eV (1.2%), and more held layers by 0.05 eV (3.8%), where the percentages are of those energies' mean size. The film is taken to be this form of the crystal, though it may grow in another, or be amorphous.", "series": ["Thermal ALD on MnP-type RhSi(011) with SiH3N(CH3)2, in which the metal's precursor changes", "Thermal ALD on MnP-type RhSi(011) from Rh(acac)(CO)2, in which the co-reactant changes", "Thermal ALD from Rh(acac)(CO)2 and SiH3N(CH3)2, in which the film or its face changes"], "conditions": "Rh(acac)(CO)2 at 10 Pa for 2 s, then SiH3N(CH3)2 at 100 Pa for 10 s, each followed by 5 s in vacuum.", "method": {"slab": "The slab was cut from the crystal at rev-vdW-DF2's lattice (a = 5.570, b = 3.107, c = 6.393 Å), and is 7.0 Å thick, with its lowest 50% of atoms held and Si outermost. In rev-vdW-DF2 it had the lowest surface energy of 38 endings of 9 low-index faces that aren't polar, each in its smallest cell, at chemical potentials midway between those of the film's equilibria with its two neighbouring solids.", "dft": "Plane-wave PAW DFT in our DFT code. Each adsorbed fragment and each step was calculated alone on a slab about 11 to 14 Å wide. Learned potentials proposed poses and paths, and rev-vdW-DF2 gave the structures and the adsorbates' harmonic vibrations. r²SCAN+rVV10, optB88-vdW and RPBE are single points on those. optB88-vdW is close kin to rev-vdW-DF2, so their agreement shows little. RPBE has no dispersion, and can leave a molecule unbound on those structures, which acts as a false barrier to its landing, so its kinetics means little for bulky precursors.", "network": "The steps were listed by rule: the loss of each ligand, the scissions of small fragments, chosen transfers of H and of ligands, and the ways to volatile products. A step outside that list may be faster. A metal complex or silane that any of our cycles doses is taken only in the pose in which it lands, even where a step makes it on the face. Some have a form that is lower by 0.2 to about 2 eV, so such a step can be far too slow. A larger ligand breaks down only by the one or two routes that a rough search with the learned potential PET-MAD found easiest, and takes H in one order. That choice matters: for one Ru precursor, adding other cycles' carbon fragments cut the growth 7 to 600 times, and the precursor's own deposition thousands of times.", "rates": "Harmonic transition-state theory, on the adsorbates' own modes less a saddle's lowest, with those under 50 cm⁻¹ raised to that, and ideal gases with their full entropy. There's no tunnelling, and equivalent paths count once. Diffusion and a molecule's landing in its adsorbed state are assumed to have no barrier. An atom joins or leaves a solid, with no barrier, as a bare adatom. On a flat face a lone one usually lies well above the solid, so the last ligand may leave more easily at a real step or island. A metal atom can also do so with one of the face's O, as at a kink, and in a further run with one halogen. Either can give etching, which may or may not be real. Where DFT's layers of a compound film's own elements, or of Al or Zn, gather into islands, atoms also pass straight between those and the solids, which can speed etching as well as growth, though a step's values are a lone adatom's. Other atoms first have to leave theirs.", "simulation": "Our own mean-field rate equations, with 15 sites a nm² and nothing fitted to measurements, ran from the clean face for up to 100 cycles. Residues can go on building up for thousands, so even a growth that isn't marked as still changing may later fall, or stop. By-products never return, one with a metal, Si or B but no C or H leaves no faster than its vapour pressure in that functional allows (where it isn't also a reactant, and the calculated solids and 100 Pa of O2 can make it up; RPBE's is often many powers of ten above the others', and can give false etching), and the face keeps its structure. In a cycle, residues stay on top and block the face, and a solid that their chemical potentials favour is only noted. The precursor was also run by itself, on the steps that all its cycles on this face share, and once more with its metal's carbides, nitrides, oxides and phosphides free to grow and one atomic layer of the film within reach. Any carbon of its own can also become graphite, with no barrier, in a third such run, and in no other. In those three its own O, and its N except on a nitride, are crowded as its other fragments are. No other solid has a surface of its own, so the model can miss the growth of an oxide that ends a real window. The cycles ended sooner only where they repeated exactly, or were very slow to integrate. Any others are marked as still changing if their deposit varied by over 5% plus 0.005 atoms a nm² in the last 30, unless they swing. A swing's mean can depend on the time steps. The metal and each calculated compound of the film's two elements can grow, with no barrier to nucleation or to mixing, though a bare metal atom reaches a compound only through its pure solid, and one atomic layer of the earlier film can react in each cycle, or in the whole of a reactant's run by itself. Many windows rest on that depth. Si or B that nothing takes up stays adsorbed, so its dose limits itself by assumption. Bare foreign adatoms that are under 1e-20 a site name no solid, unless the face also holds islands of them, or bare carbon chains.", "crowding": "A fragment's binding weakens as in DFT's layers of it, or of one with the same two or more atoms other than H, and steeply beyond the densest, which a small cell can make too sharp for a large ligand. Any other, and NH3, is raised by the layer's spreading pressure times its van der Waals footprint, and if it's volatile by at most its binding. Any attraction in DFT's layers is left out, unless single atoms gather into islands. A gas with a calculated vapour pressure counts as volatile above 1e-4 Pa, a sharp switch that can itself start or stop the growth. Only this cycle's own layers lend their curves, so another cycle on this face may crowd the same fragment differently. A molecule that may lie on top of the layer takes almost no room, so one that evaporates slowly can pile up past a layer. A metal complex's saddle is raised as its reactants are, and any other by the mean of its two sides. There are no hydrogen bonds between unlike species, so NH3 and H2O are hindered too much. In 5678 of our rev-vdW-DF2 calculations of a fragment or a saddle in a layer of another, made after this rule was chosen, the mean rise was 0.52 eV, and 0.80 eV by this rule, whose mean error was 0.50 eV (77% of the rises' mean size). 40% of those layers were of O, CO, Cl or F, and 75% on pure metals. A full layer can jam, since a step's products need their whole size in it, which can give a false lack of growth. Growth can be very sensitive to those sizes: making one residue 7% smaller cut one cycle's a hundredfold, and giving fragments that differ only in H their own sizes, in place of one, moved some onsets by over 200 K, in several functionals alike. The model also assumes that H crowds only H, that bare metal atoms crowd only each other, that a co-reactant's own O, N, halogen, Si, B, Al or Zn species crowd only each other (but for O beside a halide or oxide precursor), and that all the rest crowd each other. In DFT's layers those groups do crowd each other. The assumption stands in for a real layer's defects and for reactions on top of it, so the groups' amounts can add up to more than a real face holds. One further run has a single group. Where a layer was calculated in two cells, and its lone fragment binds more strongly in the wider one than in the narrower, that gain is left out, as is any smaller repulsion."}, "checks_against_measurements": ["This model missed our pass mark against published processes (70% of each outcome right, and temperatures within 50 K, better than guessing their median and 75% in order). So did an earlier version, whose cases guided its changes. It ran at its own doses, on flat faces, and is fitted to no case, but wasn't built blind to any. Growth counted, self-limited or not, at any temperature that the paper tried, unless one foreign solid stayed favoured. The figures are rev-vdW-DF2's. Its new cases are too few for a pass. Of 6 processes that grew the metal, it grew it in 3, but all of those are just old cases with one more dose. In 6 that grew an oxide or a nitride, it grew no metal, but nothing else either. For 7 precursors, its temperatures of decomposition were a mean 219 K from the published ones (42% of the absolute temperature; +162 K with its sign), or 120 K (23%; +40 K) if their carbon can become graphite, against 85 K for guessing their median. Many of the published ones are only upper bounds, and one is disputed. On the old cases, which are no test of the changes, it grew the metal in 19 of the 24 that did (RPBE in 4, and rev-vdW-DF2 in 2 if every adsorbate crowds every other), and wrongly in 3 of the 11 that didn't. It was off by 78 K (16%; +58 K) in 18 lowest reported temperatures of growth, against 47 K for guessing, and by 267 K (50%; +255 K) in 8 of decomposition, or 126 K (24%; +37 K) with graphite, against 86 K. Temperatures outside 50 to 650 °C count as those ends, and without graphite 9 of the 15 precursors didn't decompose below 650 °C. Most of the processes that grew the metal burn the ligands of Ru, Rh or Ir, and none confirms the model's growth from a chloride, or of a silicide or an aluminide.", "Against the tabulated enthalpies of 26 whole reactions of 12 precursors (halides, carbonyls and RuO₄), for each molecule of precursor, the mean absolute error was 1.57 eV (47% of the mean size) in rev-vdW-DF2, 1.59 (47%) in r²SCAN+rVV10, 1.94 (57%) in optB88-vdW and 1.76 (52%) in RPBE. Every one was too far uphill in every method, so the methods' spread doesn't show this error. VASP repeated three of them in all but RPBE, and was a further 0.05 to 0.36 eV uphill (2% to 13% of the error). In rev-vdW-DF2, 93 differences between them of over 0.3 eV (5.1 on average) were 15% off, and 95% had the right sign. So rev-vdW-DF2 missed our pass mark (0.5 eV and 15%). For 3 that burn two precursors' ligands, the mean absolute error was 5.53 eV (8.9% of the mean size) in rev-vdW-DF2, 4.46 (7.1%) in r²SCAN+rVV10, 5.67 (9.1%) in optB88-vdW and 4.88 (7.8%) in RPBE. So rev-vdW-DF2 missed our pass mark (the same).", "Against 15 barriers of small molecules on Ru, Rh, Ir and NiAl, derived from measurements (three are those of functionals that match molecular beams, one of them RPBE), the mean absolute error was 0.41 eV (46% of the mean size) in rev-vdW-DF2, 0.50 (55%) in r²SCAN+rVV10, 0.35 (39%) in optB88-vdW and 0.16 (18%) in RPBE. On average rev-vdW-DF2 put the 7 from the gas 0.56 eV (77%) too low, the 5 splittings on the surface 0.29 eV (31%) too low and the 3 recombinations 0.28 eV (22%) too high. In rev-vdW-DF2, 29 differences between them of over 0.2 eV (0.87 on average) were 58% off, and 86% had the right sign. So rev-vdW-DF2 missed our pass mark (0.2 eV and 25%, with differences under 50% off and 85% right in sign). RPBE met it. Trends between faces are barely tested. No measured case had a halogen, a precursor or a large ligand, or was on Mo or a silicide.", "Against 9 binding energies of H, O and small molecules on Ru, Rh and Ir, derived from measurements, the mean absolute error was 0.33 eV (29% of the mean size) in rev-vdW-DF2, 0.49 (43%) in r²SCAN+rVV10, 0.33 (29%) in optB88-vdW and 0.29 (25%) in RPBE. In rev-vdW-DF2, all of them were too strong. RPBE's error is mostly that of NH₃ and two alkanes, which it binds too weakly or not at all. In rev-vdW-DF2, 7 differences between them of over 0.2 eV (0.61 on average) were 25% off, and 100% had the right sign. So rev-vdW-DF2 missed our pass mark (0.2 eV and 25%, with differences under 50% off and 85% right in sign). Trends between faces are barely tested. No measured case had a halogen, a precursor or a large ligand, or was on Mo or a compound."], "this_network": {"fragments": 91, "steps": {"with a saddle": 139, "with an estimated top": 3}, "layers": 21}, "how_steps_are_given": "Each functional's list is the reaction energy and the barrier (electronic, in eV), and log10 of the rate constant per second at 200, 300 and 400 °C. All are for the bare face, and count from reactants that lie apart, so crowding changes them. A rate is the constant times each reactant's coverage, and a landing's is for one site at its dose's pressure. The bonds and the prefactor are rev-vdW-DF2's, and the prefactor goes with the electronic barrier at 300 °C. The lists of fastest steps rank only scissions, chosen transfers and desorption, and not additions or most other reverse steps, which may be faster.", "cycle": {"simulation": "rev-vdW-DF2's at 400 °C", "outcome": "self-limited growth, with solid SiO2 favoured", "its last cycle's balance for each Rh atom, to two figures, without traces but with side reactions, which an endless supply of gas can make huge": "Rh(acac)(CO)2(g) + 1.3 SiH3N(CH3)2(g) → 0.33 Rh3Si4(s) + 1.3 CH3NCH2(g) + CH3CCH(g) + CH2CO(g) + 2 CO(g) + 2.2 H2(g) + 0.98 H2O(g)", "route": "One closed route along that cycle's net flows, for one unit of Rh3Si4. Others run beside it, so its net reaction needn't be the balance.", "net": {"reaction": "3 Rh(acac)(CO)2(g) + 4 SiH3N(CH3)2(g) → Rh3Si4(s) + 4 CH3NCH2(g) + 3 CH3CCH(g) + 3 CH2CO(g) + 6 CO(g) + 13/2 H2(g) + 3 H2O(g)", "electronic energy, and free energy at 200, 300 and 400 °C with each gas at 1 bar, in eV": {"rev-vdW-DF2": [13.7, -0.54, -3.15, -5.76], "r²SCAN+rVV10": [14.95, 0.7, -1.91, -4.52], "optB88-vdW": [14.25, 0.0, -2.61, -5.22], "RPBE": [11.79, -2.46, -5.07, -7.68]}, "agreement": "The functionals agree on the sign at 300 °C, where they differ by up to 3.16 eV, or 99% of its mean size.", "by_other_methods": {"about": "Enthalpy at 298 K, partly from measurement. The gases and the solid's free atoms are in each method, in Gaussians, with rev-vdW-DF2's vibrations. The atoms condense by their elements' measured enthalpies of sublimation (CRC Handbook, 2000), and a compound forms from its elements in rev-vdW-DF2. It has no spin–orbit coupling, whose lowering of a heavy atom would put deposition further downhill. No rate or simulation uses it. Against the tabulated enthalpies of 12 reductions of gaseous halides and oxides by H₂, the mean absolute error was 0.46 eV (20% of the mean size) in ωB97M-V, 0.55 (23%) in ωB97M(2) and 0.35 (15%) in CCSD(T). So ωB97M-V missed our pass mark (0.5 eV and 15%). On the 26 reactions by which the slabs' methods were checked, the mean absolute error was 0.72 eV (21% of the mean size) in ωB97M-V, 0.85 (25%) in ωB97M(2) and 0.32 (9.4%) in CCSD(T). On the 3 that burn ligands, the mean absolute error was 1.68 eV (2.7% of the mean size) in ωB97M-V, 1.68 (2.7%) in ωB97M(2) and 0.32 (2.1%) in CCSD(T) (on the 1 that gave a value). No scored case had Rh or Ir.", "enthalpy_at_25_°C_eV": {"CCSD(T)": 9.31, "ωB97M-V": 9.08, "ωB97M(2)": 10.71}}}, "doses": [{"dose": "Rh(acac)(CO)2", "sum": "3 Rh(acac)(CO)2(g) + 4 Si* → Rh3Si4(s) + 3 CH3C(CH)O* + 3 CH2CO(g) + 6 CO(g) + 3/2 H2(g)", "steps": [{"step": "Rh(acac)(CO)2(g) → Rh(acac)(CO)2*", "times": "3", "rev-vdW-DF2": [-2.92, 0.0, 3.7, 3.7, 3.6], "r²SCAN+rVV10": [-3.29, 0.0, 3.7, 3.7, 3.6], "optB88-vdW": [-2.93, 0.0, 3.7, 3.7, 3.6], "RPBE": [-0.91, 0.0, 3.7, 3.7, 3.6]}, {"step": "Rh(acac)(CO)2* → Rh(CO)2* + acac*", "times": "3", "rev-vdW-DF2": [-0.92, 0.1, 11.7, 11.9, 12.0], "r²SCAN+rVV10": [-0.94, 0.17, 10.9, 11.3, 11.5], "optB88-vdW": [-0.85, 0.05, 12.2, 12.3, 12.4], "RPBE": [-0.64, 0.0, 13.0, 13.0, 13.0], "bonds_at_the_saddle": "Rh–O 2.37 Å", "log10_prefactor": 12.8}, {"step": "acac* → CH3C(O)CHC(CH2)O* + H*", "times": "3", "rev-vdW-DF2": [-0.22, 0.57, 9.1, 10.0, 10.5], "r²SCAN+rVV10": [-0.25, 0.61, 8.7, 9.6, 10.2], "optB88-vdW": [-0.34, 0.51, 9.7, 10.4, 10.9], "RPBE": [-0.31, 0.51, 9.7, 10.4, 10.9], "bonds_at_the_saddle": "C–H 1.71 Å", "log10_prefactor": 14.9}, {"step": "CH3C(O)CHC(CH2)O* → CH3C(CH)O* + CH2CO*", "times": "3", "rev-vdW-DF2": [0.45, 1.24, -0.1, 2.2, 3.7], "r²SCAN+rVV10": [0.34, 1.3, -0.7, 1.6, 3.3], "optB88-vdW": [0.6, 1.35, -1.3, 1.2, 2.9], "RPBE": [0.26, 1.23, 0.1, 2.3, 3.8], "bonds_at_the_saddle": "C–C 2.13 Å", "log10_prefactor": 13.1}, {"step": "Rh(CO)2* → Rh(CO)* + CO*", "times": "3", "rev-vdW-DF2": [0.56, 0.96, 2.6, 4.3, 5.6], "r²SCAN+rVV10": [0.66, 1.05, 1.6, 3.5, 4.9], "optB88-vdW": [0.55, 0.87, 3.5, 5.1, 6.2], "RPBE": [0.63, 5.1, 6.4, 7.3], "bonds_at_the_saddle": "Rh–C 2.52 Å", "log10_prefactor": 12.8}, {"step": "CH2CO* → CH2CO(g)", "times": "3", "rev-vdW-DF2": [1.69, 1.69, 1.0, 4.0, 6.1], "r²SCAN+rVV10": [1.94, 1.94, -1.6, 1.8, 4.2], "optB88-vdW": [1.63, 1.63, 1.7, 4.6, 6.6], "RPBE": [0.87, 0.87, 9.8, 11.2, 12.3], "log10_prefactor": 18.9}, {"step": "Rh(CO)* → Rh* + CO*", "times": "3", "rev-vdW-DF2": [0.85, 1.24, -0.5, 1.8, 3.4], "r²SCAN+rVV10": [0.98, 1.32, -1.3, 1.1, 2.9], "optB88-vdW": [0.84, 1.16, 0.4, 2.5, 4.0], "RPBE": [0.93, 1.08, 1.3, 3.3, 4.7], "bonds_at_the_saddle": "Rh–C 2.69 Å", "log10_prefactor": 12.7}, {"step": "CO* → CO(g)", "times": "6", "rev-vdW-DF2": [1.28, 1.28, 3.1, 5.3, 6.8], "r²SCAN+rVV10": [1.32, 1.32, 2.7, 5.0, 6.5], "optB88-vdW": [1.23, 1.23, 3.6, 5.7, 7.2], "RPBE": [0.81, 0.81, 8.1, 9.4, 10.4], "log10_prefactor": 16.6}, {"step": "2 H* → H2*", "times": "3/2", "note": "Its top is the highest of several saddles.", "rev-vdW-DF2": [0.52, 0.73, 6.4, 7.7, 8.5], "r²SCAN+rVV10": [0.69, 0.84, 5.3, 6.7, 7.7], "optB88-vdW": [0.55, 0.88, 4.9, 6.4, 7.5], "RPBE": [0.46, 0.84, 5.3, 6.7, 7.7], "bonds_at_the_saddle": "H–H 1.30 Å", "log10_prefactor": 14.1}, {"step": "H2* → H2(g)", "times": "3/2", "rev-vdW-DF2": [0.05, 0.05, 11.7, 11.7, 11.6], "r²SCAN+rVV10": [0.05, 0.05, 11.7, 11.7, 11.6], "optB88-vdW": [0.07, 0.07, 11.6, 11.5, 11.5], "RPBE": [-0.01, 0.0, 12.4, 12.3, 12.1], "log10_prefactor": 12.2}, {"step": "Rh* → Rh(s)", "times": "3", "reaction_energy_eV": {"rev-vdW-DF2": -0.7, "r²SCAN+rVV10": -0.77, "optB88-vdW": -0.65, "RPBE": -0.54}}, {"step": "3/4 Rh(s) + Si* → 1/4 Rh3Si4(s)", "times": "4", "reaction_energy_eV": {"rev-vdW-DF2": -0.84, "r²SCAN+rVV10": -1.01, "optB88-vdW": -0.78, "RPBE": -0.84}}]}, {"dose": "SiH3N(CH3)2", "sum": "4 SiH3N(CH3)2(g) + 3 CH3C(CH)O* → 4 CH3NCH2(g) + 3 CH3CCH(g) + 5 H2(g) + 3 H2O(g) + 4 Si*", "steps": [{"step": "SiH3N(CH3)2(g) → SiH3N(CH3)2*", "times": "4", "rev-vdW-DF2": [-1.76, 0.0, 5.0, 4.9, 4.9], "r²SCAN+rVV10": [-1.98, 0.0, 5.0, 4.9, 4.9], "optB88-vdW": [-1.7, 0.0, 5.0, 4.9, 4.9], "RPBE": [-0.62, 0.0, 5.0, 4.3, 3.7]}, {"step": "SiH3N(CH3)2* → SiH2N(CH3)2* + H*", "times": "4", "rev-vdW-DF2": [-0.9, 0.05, 12.8, 12.9, 12.9], "r²SCAN+rVV10": [-0.98, 0.07, 12.6, 12.7, 12.8], "optB88-vdW": [-0.88, 0.07, 12.7, 12.8, 12.8], "RPBE": [-0.83, 0.07, 12.6, 12.7, 12.8], "bonds_at_the_saddle": "Si–H 2.11 Å", "log10_prefactor": 13.3}, {"step": "SiH2N(CH3)2* → SiHN(CH3)2* + H*", "times": "4", "rev-vdW-DF2": [0.06, 0.48, 8.6, 9.5, 10.0], "r²SCAN+rVV10": [0.06, 0.52, 8.1, 9.1, 9.7], "optB88-vdW": [0.02, 0.55, 7.8, 8.8, 9.5], "RPBE": [0.02, 0.46, 8.8, 9.6, 10.2], "bonds_at_the_saddle": "Si–H 2.78 Å", "log10_prefactor": 13.6}, {"step": "SiHN(CH3)2* → N(CH3)2* + SiH*", "times": "4", "rev-vdW-DF2": [0.56, 0.56, 8.1, 9.1, 9.8], "r²SCAN+rVV10": [0.6, 0.6, 7.8, 8.8, 9.6], "optB88-vdW": [0.54, 0.57, 7.8, 8.8, 9.6], "RPBE": [0.22, 0.36, 10.1, 10.7, 11.2], "bonds_at_the_saddle": "N–Si 2.65 Å", "log10_prefactor": 14.1}, {"step": "CH3C(CH)O* → CH3C(C)O* + H*", "times": "3", "rev-vdW-DF2": [0.83, 1.4, -0.4, 2.0, 3.7], "r²SCAN+rVV10": [0.82, 1.44, -0.8, 1.7, 3.4], "optB88-vdW": [0.81, 1.46, -1.0, 1.5, 3.3], "RPBE": [0.82, 1.51, -1.5, 1.1, 2.9], "bonds_at_the_saddle": "C–H 1.64 Å", "log10_prefactor": 14.3}, {"step": "CH3C(C)O* → CH3CC* + O*", "times": "3", "rev-vdW-DF2": [0.67, 1.56, -2.3, 0.6, 2.6], "r²SCAN+rVV10": [0.71, 1.67, -3.4, -0.4, 1.8], "optB88-vdW": [0.61, 1.42, -0.8, 1.8, 3.6], "RPBE": [0.74, 1.46, -1.2, 1.5, 3.3], "bonds_at_the_saddle": "C–O 2.23 Å", "log10_prefactor": 14.3}, {"step": "N(CH3)2* → CH3NCH2* + H*", "times": "4", "rev-vdW-DF2": [0.55, 0.82, 4.8, 6.1, 7.0], "r²SCAN+rVV10": [0.54, 0.86, 4.3, 5.7, 6.7], "optB88-vdW": [0.55, 0.84, 4.6, 5.9, 6.9], "RPBE": [0.61, 0.95, 3.4, 4.9, 6.0], "bonds_at_the_saddle": "C–H 1.67 Å", "log10_prefactor": 13.3}, {"step": "CH3NCH2* → CH3NCH2(g)", "times": "4", "rev-vdW-DF2": [1.48, 1.48, 1.9, 4.4, 6.2], "r²SCAN+rVV10": [1.65, 1.65, 0.1, 2.9, 4.9], "optB88-vdW": [1.5, 1.5, 1.7, 4.2, 6.0], "RPBE": [0.75, 0.75, 9.7, 10.8, 11.6], "log10_prefactor": 17.4}, {"step": "SiH* → Si* + H*", "times": "4", "rev-vdW-DF2": [-0.23, 0.35, 9.7, 10.3, 10.7], "r²SCAN+rVV10": [-0.21, 0.38, 9.4, 10.1, 10.5], "optB88-vdW": [-0.28, 0.38, 9.4, 10.1, 10.5], "RPBE": [-0.21, 0.4, 9.1, 9.8, 10.3], "bonds_at_the_saddle": "Si–H 1.58 Å", "log10_prefactor": 13.4}, {"step": "CH3CC* + H* → CH3CCH*", "times": "3", "rev-vdW-DF2": [-0.6, 0.58, 7.1, 8.2, 8.9], "r²SCAN+rVV10": [-0.57, 0.63, 6.7, 7.8, 8.6], "optB88-vdW": [-0.63, 0.66, 6.3, 7.5, 8.3], "RPBE": [-0.59, 0.69, 6.0, 7.2, 8.1], "bonds_at_the_saddle": "C–H 1.60 Å", "log10_prefactor": 13.3}, {"step": "CH3CCH* → CH3CCH(g)", "times": "3", "rev-vdW-DF2": [2.09, 2.09, -3.6, 0.1, 2.7], "r²SCAN+rVV10": [2.29, 2.29, -5.8, -1.7, 1.2], "optB88-vdW": [2.06, 2.06, -3.3, 0.4, 2.9], "RPBE": [1.3, 1.3, 4.8, 7.1, 8.6], "log10_prefactor": 18.5}, {"step": "2 H* → H2*", "times": "5", "values": "as above"}, {"step": "H2* → H2(g)", "times": "5", "values": "as above"}, {"step": "H* + O* → OH*", "times": "3", "rev-vdW-DF2": [-1.08, 0.44, 9.0, 9.7, 10.2], "r²SCAN+rVV10": [-1.16, 0.5, 8.4, 9.2, 9.8], "optB88-vdW": [-1.0, 0.54, 7.9, 8.8, 9.5], "RPBE": [-1.16, 0.42, 9.2, 9.9, 10.4], "bonds_at_the_saddle": "O–H 1.62 Å", "log10_prefactor": 13.6}, {"step": "OH* + H* → H2O*", "times": "3", "rev-vdW-DF2": [0.85, 1.15, 1.0, 3.0, 4.5], "r²SCAN+rVV10": [0.95, 1.26, -0.2, 2.0, 3.6], "optB88-vdW": [0.98, 1.3, -0.6, 1.7, 3.3], "RPBE": [0.91, 1.28, -0.4, 1.9, 3.5], "bonds_at_the_saddle": "O–H 1.26 Å", "log10_prefactor": 13.1}, {"step": "H2O* → H2O(g)", "times": "3", "rev-vdW-DF2": [0.65, 0.65, 9.1, 10.1, 10.8], "r²SCAN+rVV10": [0.77, 0.77, 7.9, 9.1, 10.0], "optB88-vdW": [0.63, 0.63, 9.3, 10.3, 11.0], "RPBE": [0.27, 0.27, 13.0, 13.1, 13.1], "log10_prefactor": 15.9}]}]}, "competing_reactions": {"fastest_steps_of_each_reactant_and_ligand": {"Rh(acac)(CO)2*": [{"step": "Rh(acac)(CO)2* → Rh(CO)2* + acac*", "values": "as above"}, {"step": "Rh(acac)(CO)2* → Rh(CH3C(O)CHC(CH2)O)(CO)2* + H*", "rev-vdW-DF2": [-0.12, 0.38, 10.0, 10.5, 10.8], "r²SCAN+rVV10": [-0.19, 0.33, 10.5, 10.9, 11.2], "optB88-vdW": [-0.18, 0.33, 10.5, 10.9, 11.2], "RPBE": [-0.19, 0.32, 10.7, 11.0, 11.3], "bonds_at_the_saddle": "C–H 1.53 Å", "log10_prefactor": 13.8}, {"step": "Rh(acac)(CO)2* + H* → Rh(CO)2* + Hacac*", "note": "Its top isn't a converged saddle, but is held where a learned potential's was.", "rev-vdW-DF2": [-0.41, 6.6, 7.8, 8.7], "r²SCAN+rVV10": [-0.35, 0.8, 5.8, 7.1, 8.1], "optB88-vdW": [-0.39, 0.83, 5.4, 6.8, 7.8], "RPBE": [-0.5, 0.69, 6.9, 8.1, 8.9], "log10_prefactor": 14.2}, {"step": "Rh(acac)(CO)2* → Rh(acac)(CO)2(g)", "rev-vdW-DF2": [2.92, 2.92, -12.3, -6.9, -3.2], "r²SCAN+rVV10": [3.29, 3.29, -16.2, -10.2, -6.0], "optB88-vdW": [2.93, 2.93, -12.4, -7.0, -3.3], "RPBE": [0.91, 0.91, 9.1, 10.7, 11.8], "log10_prefactor": 18.7}], "SiH3N(CH3)2*": [{"step": "SiH3N(CH3)2* → SiH2N(CH3)2* + H*", "values": "as above"}, {"step": "SiH3N(CH3)2* → N(CH3)2* + SiH3*", "rev-vdW-DF2": [-0.21, 0.69, 5.8, 7.1, 8.0], "r²SCAN+rVV10": [-0.21, 0.78, 4.9, 6.3, 7.3], "optB88-vdW": [-0.22, 0.63, 6.4, 7.6, 8.4], "RPBE": [-0.37, 0.73, 5.4, 6.8, 7.7], "bonds_at_the_saddle": "N–Si 2.23 Å", "log10_prefactor": 13.2}, {"step": "SiH3N(CH3)2* → SiH3N(CH3)2(g)", "rev-vdW-DF2": [1.76, 1.76, 0.5, 3.6, 5.8], "r²SCAN+rVV10": [1.98, 1.98, -1.9, 1.6, 4.1], "optB88-vdW": [1.7, 1.7, 1.1, 4.1, 6.2], "RPBE": [0.62, 0.62, 12.7, 13.1, 13.1], "log10_prefactor": 19.1}], "acac*": [{"step": "acac* → CH3C(O)CHC(CH2)O* + H*", "values": "as above"}], "CO*": [{"step": "CO* → CO(g)", "values": "as above"}, {"step": "CO* → C* + O*", "rev-vdW-DF2": [1.58, 2.48, -13.8, -9.2, -6.0], "r²SCAN+rVV10": [1.52, 2.57, -14.7, -10.0, -6.7], "optB88-vdW": [1.5, 2.41, -13.0, -8.6, -5.5], "RPBE": [1.65, 2.48, -13.8, -9.2, -6.0], "bonds_at_the_saddle": "C–O 2.26 Å", "log10_prefactor": 12.6}]}, "the_precursor_alone": {"about": "One dose and purge of the precursor on the clean face at 400 °C, in rev-vdW-DF2's simulation.", "gases_given_off_less_taken_up_per_nm2": {"CO(g)": 13, "Rh(acac)(CO)2(g)": -6.3, "CH2CO(g)": 6.2, "H2(g)": 4.1, "CH3CCH(g)": 1.3, "CH3(g)": 0.03, "H2O(g)": 0.018}, "left_on_each_nm2": {"CH3C(CH)O*": 2.9, "CH3C(C)O*": 2.1, "O*": 1.3}, "one_of_its_routes": "3/2 RhSi(s) + Rh(acac)(CO)2(g) → 1/2 Rh5Si3(s) + CH3C(CH)O* + CH2CO(g) + 2 CO(g) + 1/2 H2(g)", "steps": [{"step": "Rh(acac)(CO)2(g) → Rh(acac)(CO)2*", "values": "as above"}, {"step": "Rh(acac)(CO)2* → Rh(CO)2* + acac*", "values": "as above"}, {"step": "acac* → CH3C(O)CHC(CH2)O* + H*", "values": "as above"}, {"step": "CH3C(O)CHC(CH2)O* → CH3C(CH)O* + CH2CO*", "values": "as above"}, {"step": "Rh(CO)2* → Rh(CO)* + CO*", "values": "as above"}, {"step": "CH2CO* → CH2CO(g)", "values": "as above"}, {"step": "Rh(CO)* → Rh* + CO*", "values": "as above"}, {"step": "CO* → CO(g)", "times": "2", "values": "as above"}, {"step": "2 H* → H2*", "times": "1/2", "values": "as above"}, {"step": "H2* → H2(g)", "times": "1/2", "values": "as above"}, {"step": "Rh* → Rh(s)", "values": "as above"}, {"step": "5/2 RhSi(s) → 1/2 Rh5Si3(s) + Si*", "times": "3/5", "reaction_energy_eV": {"rev-vdW-DF2": 0.69, "r²SCAN+rVV10": 0.85, "optB88-vdW": 0.67, "RPBE": 0.67}}, {"step": "3/4 Rh(s) + Si* → 1/4 Rh3Si4(s)", "times": "4/3", "values": "as above"}, {"step": "5/11 Rh3Si4(s) → 3/11 Rh5Si3(s) + Si*", "times": "11/15", "reaction_energy_eV": {"rev-vdW-DF2": 0.23, "r²SCAN+rVV10": 0.37, "optB88-vdW": 0.22, "RPBE": 0.23}}]}, "by_thermodynamics": {"about": "Each reactant's most favourable overall reaction by itself or with the film, whatever its rate, among the calculated solids and this network's gases, by rev-vdW-DF2's free energy at 300 °C.", "Rh(acac)(CO)2": {"reaction": "13/2 RhSi(s) + Rh(acac)(CO)2(g) → 3/2 Rh5Si3(s) + 2 SiO2(s) + 21/4 C(s) + 7/4 CH4(g)", "electronic energy, and free energy at 200, 300 and 400 °C with each gas at 1 bar, in eV": {"rev-vdW-DF2": [-10.67, -10.49, -10.44, -10.39], "r²SCAN+rVV10": [-11.58, -11.4, -11.36, -11.3], "optB88-vdW": [-11.12, -10.94, -10.9, -10.84], "RPBE": [-8.37, -8.19, -8.15, -8.1]}, "agreement": "The functionals agree on the sign at 300 °C, where they differ by up to 3.21 eV, or 31% of its mean size."}, "SiH3N(CH3)2": {"reaction": "SiH3N(CH3)2(g) → 1/4 Si3N4(s) + 1/4 SiC(s) + H2(g) + 7/4 CH4(g)", "electronic energy, and free energy at 200, 300 and 400 °C with each gas at 1 bar, in eV": {"rev-vdW-DF2": [-2.97, -3.84, -4.0, -4.16], "r²SCAN+rVV10": [-3.24, -4.11, -4.27, -4.43], "optB88-vdW": [-3.0, -3.87, -4.04, -4.19], "RPBE": [-2.63, -3.5, -3.66, -3.82]}, "agreement": "The functionals agree on the sign at 300 °C, where they differ by up to 0.61 eV, or 15% of its mean size."}}, "decomposition_in_the_gas": {"method": "Single points in Gaussian bases in our DFT code, on PBE0-D3(BJ) structures, for the single steps that a search with the learned potential OrbMol-v2 found likeliest. Saddles have transition-state theory's rates, and bonds that break without one a ceiling, from rejoining at every collision. The rates are for 10 Pa of the vapour in 100 Pa of N2, and are forward ones alone, so less is lost where the products rejoin. Surfaces, chains and routes of several steps aren't counted, and can be far faster. Against 5 measured rates of silanes' and aluminium alkyls' eliminations at high pressure, the rates were off by a mean factor of 18.1 in ωB97M-V, 19.8 in PBE0-D3(BJ) and 86.0 in r²SCAN-D4. As free-energy barriers, in ωB97M-V, 8 differences between them of over 0.2 eV (0.68 on average) were 29% off, and 100% had the right sign. So ωB97M-V missed our pass mark (tenfold, with differences under 50% off and 85% right in sign). No transition metal's rate was checked, nor the slowing at low pressure. These rates aren't in the simulation.", "Rh(acac)(CO)2": {"no_result": "It isn't given here."}, "SiH3N(CH3)2": {"fastest_at_400_°C": "SiH3N(CH3)2 → SiHN(CH3)2 + H2", "log10 of the calculated channels' forward rate per second at 200, 300 and 400 °C": {"ωB97M-V": [-14.8, -9.8, -6.3], "PBE0-D3(BJ)": [-13.4, -8.7, -5.3], "r²SCAN-D4": [-12.9, -8.3, -4.9], "ωB97M(2)": [-15.8, -10.6, -7.0], "CCSD(T)": [-15.0, -10.0, -6.5]}}}}, "simulated_growth": {"about": "Simulated every 25 °C. Growth is the metal's atoms a nm² in the last cycle, and counts from 0.15. It's unlimited, as in chemical vapour deposition, if it's over 30 or if a dose of the precursor by itself still deposits over a quarter as much after 200 to 1,900 s of it, on the shared steps, which lack any traps or routes that this cycle's add. That deposit may then still be changing, by tenfold or more. What one reactant deposits otherwise is named at about that share, and etching is a net loss of the metal. Such rates assume an endless supply of gas. Self-limited growth needn't be saturated, since the cycle may clear the residues that stop a reactant by itself. A window is where growth is self-limited, the metal's share of the deposit is within 9 at.% of the film's, the precursor doesn't go on depositing with its residues, and no foreign solid is named. One is named only if it's favoured at the end of every dose (in unlimited growth, of the precursor's), among the elements and the incomplete set of compounds, nearly all binary, that were calculated. The face also has to hold over one atom a nm² of each of its foreign elements, even if only in whole ligands, so a solid may be favoured within a window too. Of several, the one that gains most for each of its atoms is named, though another may be more stable. Where the cycles swing, and no solid passes that test in all of them, one that passes it in over half of them is named. Here the precursor by itself gets up to 2,900 s, which end in up to 600 doses of 2 s. Wherever growth passed those tests as self-limited, up to five cycles were also run with the precursor's dose 100 times as long, and likewise with that of any co-reactant with Al or Zn. The precursor's part of a deposit is its metal, and that co-reactant's is all the rest. Unless that part was then under 4.5 atoms a nm², or under 7.5 times the usual growth, whole runs followed with the dose 10 and 100 times as long, and one that swings gives its mean. A rise from one length to the next is steep if each usual dose's length adds over 0.15 atoms a nm², and over a quarter of the usual growth. Growth doesn't count as self-limited where that part passes 45 atoms a nm² (80 for the precursor on a metal, with a co-reactant of Si or B, or with one of Al or Zn where the precursor alone deposits under 0.15) with or after a steep rise, even if it then levels off. Where the hundredfold dose gave under 45, but over 13.5 and over 22.5 times the usual growth, a dose 1,000 times as long was run too, which counts only if its own rise is steep. All those runs start from the clean face, which a longer dose can poison sooner, so a rise can be missed. The amounts are given up to 400 °C, and not for the further runs. All four functionals put every checked deposition from a halide, a carbonyl or RuO4 too far uphill, by about half of its enthalpy's mean size, so a lack of growth, or etching, may be false even where they agree.", "doubt": "At 500 and 550 to 650 °C in rev-vdW-DF2; 475 to 650 °C in RPBE the deposit's ratio of Si to Rh is over an eighth off 1, so some or all of it is another silicide or the metal, though it counts as RhSi. Any metal from the precursor by itself grows at this compound face's rates, though it would soon cover the face, so such growth may be false. As the precursor lands, a ligand already lets go of much of its hold on the metal, so its binding includes that, and its first barriers aren't those of the whole molecule. Whether a search finds such a form is partly chance, and can make similar precursors' binding differ by over 2 eV. The precursor's carbon has no sink in the model's main runs, so any that stays shuts the face, and limits the growth by assumption. A lack of deposition by the precursor alone, or a window's upper end, is therefore no sign that it's stable. In the other limit, if its carbon can also become graphite with no barrier, which may be too easy, the precursor alone first goes on depositing at 575 °C in rev-vdW-DF2. Only bare C atoms and chains become graphite, so any other fragments can jam the face, and delay that by over 100 K. At 375 °C in rev-vdW-DF2, where no growth is given, Rh starts to deposit within 200 more cycles, though perhaps not as the pure film. A functional was run so long at one temperature at most, so growth may start late at others too. At 500 °C in rev-vdW-DF2 the cycles don't settle, but swing, and their mean is given. Such swings need the model's uniform layer, and may not be real. Near or below the simulated amounts of O*, DFT's layers rebuild the face or react, so their saturation is unsure, and a real face may go on reacting.", "rev-vdW-DF2": {"°C": [100, 150, 200, 250, 300, 350, 400], "Rh in a cycle": [0, 0, 0, 0, 0, 0, 1.3], "Si in a cycle": [0, 0.0054, 0, 0, 0, 0, 1.7], "Rh from the precursor alone, with no sink for its carbon": [0, 0, 0, 0, 0, 0, 0], "Rh from the precursor alone, if its residues can form solids, and its carbon graphite, with no barrier": [0, 0, 0, 0, 0, 0, 0], "still_changing_in_the_last_cycle": "150 and 200 °C", "earlier_cycles_that_did_grow_where_the_last_doesn't,_if_ten_or_more": {"175 °C": 11}, "where_the_layer_swings_from_cycle_to_cycle_so_that_the_last_ones'_mean_is_given": "425 to 450 and 500 °C", "C left in broken ligands by its first dose": [9.6, 8.8, 9.4, 19, 19, 18, 15], "at_375_°C_where_the_cycles_give_no_growth": {"left_on_each_nm2": {"Si*": 15, "CH3C(C)O*": 3.3, "CH3C(CH)O*": 1.5, "O*": 1.4}, "Rh in a cycle, as the mean of the last 20 of 200 more": 0.85}}, "r²SCAN+rVV10": {"°C": [100, 150, 200, 250, 300, 350, 400], "Rh in a cycle": [0, 0.012, 0, 0, 0, 0, 0], "Si in a cycle": [0, 0.017, 0, 0, 0, 0, 0], "Rh from the precursor alone, with no sink for its carbon": [0, 0, 0, 0, 0, 0, 0], "Rh from the precursor alone, if its residues can form solids, and its carbon graphite, with no barrier": [0, 0, 0, 0, 0, 0, 0], "still_changing_in_the_last_cycle": "175 and 425 to 450 °C", "earlier_cycles_that_did_grow_where_the_last_doesn't,_if_ten_or_more": {"200 °C": 18}, "C left in broken ligands by its first dose": [9.7, 9.5, 7.4, 12, 18, 18, 9.8], "at_400_°C_where_the_cycles_give_no_growth": {"left_on_each_nm2": {"Si*": 15, "CH3C(C)O*": 3.1, "O*": 2.4, "CH3C(CH)O*": 1.4}}}, "optB88-vdW": {"°C": [100, 150, 200, 250, 300, 350, 400], "Rh in a cycle": [0.016, 0, 0, 0, 0, 0, 0.025], "Si in a cycle": [0.022, 0, 0, 0, 0, 0, 0.033], "Rh from the precursor alone, with no sink for its carbon": [0, 0, 0, 0, 0, 0, 0], "Rh from the precursor alone, if its residues can form solids, and its carbon graphite, with no barrier": [0, 0, 0, 0, 0, 0, 0], "still_changing_in_the_last_cycle": "125, 175 and 400 °C", "earlier_cycles_that_did_grow_where_the_last_doesn't,_if_ten_or_more": {"125 °C": 11, "400 °C": 17}, "C left in broken ligands by its first dose": [9.9, 10, 19, 16, 19, 17, 0.63], "at_400_°C_where_the_cycles_give_no_growth": {"left_on_each_nm2": {"Si*": 15, "O*": 13, "CH3C(C)O*": 0.19, "CH3C(CH)O*": 0.055}, "most_limiting_step": "The face is still slowly filling with O, of which the doses remove less than they bring."}}, "RPBE": {"°C": [100, 150, 200, 250, 300, 350, 400], "Rh in a cycle": [0.011, 0, 0, 0, 0.19, 0.85, 2.5], "Si in a cycle": [0.014, 0, 0, 0, 0.25, 1.1, 3.4], "Rh from the precursor alone, with no sink for its carbon": [0, 0, 0, 0, 0, 0, 0], "Rh from the precursor alone, if its residues can form solids, and its carbon graphite, with no barrier": [0, 0, 0, 0, 0, 0, 0], "still_changing_in_the_last_cycle": "100 and 275 °C", "earlier_cycles_that_did_grow_where_the_last_doesn't,_if_ten_or_more": {"125 °C": 11}, "C left in broken ligands by its first dose": [3.4, 4.5, 12, 17, 16, 13, 4.5], "at_275_°C_where_the_cycles_give_no_growth": {"left_on_each_nm2": {"Si*": 13, "OH*": 4.4, "CH3C(CH)O*": 0.61, "CH3C(C)O*": 0.078}, "most_limiting_step": "OH* + H* → H2O*, in the dose and purge of SiH3N(CH3)2. Its barrier on the bare face is 1.28 eV. Made ten times faster both ways, it raises the growth a few cycles later from 0.062 to 0.52, the most of 25 tried that pile up no residue. Over the last 20 of 200 more cycles the mean growth is 0.52 with that haste, and 0.075 without."}}, "rev-vdW-DF2, if every adsorbate crowds every other": {"50 to 125 °C": "no growth of RhSi", "150 °C": "no growth of RhSi, with solid C favoured", "175 to 375 °C": "no growth of RhSi, with solid SiO2 favoured", "400 °C": "no growth of RhSi, with solid SiC favoured", "425 to 650 °C": "no growth of RhSi"}}, "one_simulated_cycle": {"about": "Cycle 81 of rev-vdW-DF2's simulation at 400 °C, on each nm². Only the largest amounts are given.", "doses": [{"dose": "Rh(acac)(CO)2", "gases_given_off_less_taken_up": {"CO(g)": 2.6, "Rh(acac)(CO)2(g)": -1.3, "CH2CO(g)": 1.3, "H2(g)": 0.32, "H2O(g)": 0.073, "CO2(g)": 0.016}, "left_after_its_purge": {"Si*": 14, "O*": 5.4, "CH3C(CH)O*": 2.0, "CH3C(C)O*": 1.3}, "change_in_solids": {"Rh3Si4(s)": 0.4, "RhSi(s)": 0.093}}, {"dose": "SiH3N(CH3)2", "gases_given_off_less_taken_up": {"H2(g)": 2.5, "SiH3N(CH3)2(g)": -1.7, "CH3NCH2(g)": 1.7, "CH3CCH(g)": 1.3, "H2O(g)": 1.2}, "left_after_its_purge": {"Si*": 15, "O*": 5.5, "CH3C(C)O*": 1.9, "CH3C(CH)O*": 0.2}, "change_in_solids": {"RhSi(s)": -0.092, "Rh3Si4(s)": 0.031}}]}, "simulated_window_up_to_400_°C": {"rev-vdW-DF2": "none", "r²SCAN+rVV10": "none", "optB88-vdW": "none", "RPBE": "none", "agreement": "No functional has one.", "rev-vdW-DF2, if every adsorbate crowds every other": "none", "self-limited growth, without the window's other conditions": {"rev-vdW-DF2": "400 °C", "r²SCAN+rVV10": "none", "optB88-vdW": "none", "RPBE": "300 to 400 °C"}}}